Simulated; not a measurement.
{"formula": "C16H10N4O5", "space_group": "C2/c", "property": "Bader charges", "method": {"name": "r²SCAN+rVV10, with Bader's analysis of the density", "program": "our DFT code", "known_error": "In our tests on over 100 crystals, our DFT code's and VASP's mean charges of an element differed by 0.01 e in the median, and by about 0.3 e at most, in perchlorates, where our DFT code's match a calculation with all the electrons."}, "notes": ["Sites are numbered by element in the order of the structure's list, and are given only where an element's atoms differ by 0.05 e or more.", "A Bader charge is not an oxidation state: in a salt it's usually smaller, and in an alloy it also counts how the atoms share the space.", "Our own script averages the atoms' charges, and gives any maximum of the density on a bond between two like atoms of a non-metal or metalloid to those atoms.", "The remaining notes are on the crystal's structure and ground state.", "In a crystal of molecules, the gap in r²SCAN+rVV10 was typically 35 to 45% narrower than by G₀W₀ in our tests."], "values": {"mean_charges_e": {"C": 0.4, "H": 0.3, "O": -1.23, "N": -0.83}, "charges_of_unlike_sites_e": {"C1": 0.01, "C2": 1.46, "C3": 0.46, "C4": -0.01, "C5": 0.0, "C6": 0.0, "C7": 1.31, "C8": 0.01, "H1": 0.13, "H2": 0.67, "H3": 0.5, "H4": 0.1, "H5": 0.11, "O1": -1.19, "O2": -1.25, "O3": -1.24, "N1": -0.86, "N2": -0.8}, "mean_basin_volumes_Å3": {"C": 8.7, "H": 4.2, "O": 16.2, "N": 13.3}}, "structure": {"cell": {"a": 11.259, "b": 10.313, "c": 11.608, "beta": 108.63}, "sites": [["C", "8f", 0.0304, 0.096, 0.3867], ["C", "8f", 0.0673, 0.2756, 0.5349], ["C", "8f", 0.0683, 0.0216, 0.8529], ["C", "8f", 0.1025, 0.1513, 0.4963], ["C", "8f", 0.175, 0.0858, 0.927], ["C", "8f", 0.2093, 0.0875, 0.5724], ["C", "8f", 0.2237, 0.3519, 0.3139], ["C", "8f", 0.2448, 0.0319, 0.0362], ["H", "8f", 0.0547, 0.1437, 0.1681], ["H", "8f", 0.0884, 0.3702, 0.1595], ["H", "8f", 0.1276, 0.4096, 0.6708], ["H", "8f", 0.1716, 0.4197, 0.9076], ["H", "8f", 0.2017, 0.1775, 0.8969], ["O", "4e", 0, 0.9128, 0.25], ["O", "8f", 0.0267, 0.3404, 0.0225], ["O", "8f", 0.1271, 0.4165, 0.2397], ["N", "8f", 0.145, 0.3204, 0.6419], ["N", "8f", 0.2471, 0.2607, 0.7196]], "relaxed_in": "r²SCAN+rVV10", "starting_structure": "a measured one from the Crystallography Open Database"}, "ground_state": {"method": "r²SCAN+rVV10", "program": "our DFT code", "energy_above_hull_meV_per_atom": 244, "magnetic_order": "none"}, "run_times": {"this_property": ["Our DFT code, r²SCAN+rVV10 single point with Bader charges (70 atoms, 64 k-points): 28 s on 16 vCPUs (AMD EPYC)."]}}